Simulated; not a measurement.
{"formula": "CsP", "space_group": "P2_12_12_1", "property": "electric field gradients and quadrupole couplings", "method": {"name": "r²SCAN+rVV10", "program": "dft", "known_error": "In our tests on 74 crystals, 83 quadrupole couplings of various elements lay typically 10% from the measured ones, and within 25% four times in five, though small ones can be far off."}, "notes": ["The gradients are for atoms at rest. Vzz is the tensor's principal value of largest size. A coupling is the size of eQVzz/h, for the isotope's tabulated quadrupole moment Q (Stone, IAEA, INDC(NDS)-0833, 2021). A site's number counts its element's sites in the structure's order."], "caution": "Some of these results are doubtful; see the notes after them.", "structure": {"cell": {"a": 6.192, "b": 7.006, "c": 12.554}, "sites": [["Cs", "4a", 0.1132, 0.1295, 0.0878], ["Cs", "4a", 0.1568, 0.3493, 0.7198], ["P", "4a", 0.1091, 0.5979, 0.9743], ["P", "4a", 0.1545, 0.1882, 0.4104]], "relaxed_in": "r²SCAN+rVV10", "starting_structure": "a calculated one from the Alexandria database"}, "values": {"sites": {"Cs1": {"Vzz_1e21_V_per_m2": -8.05, "asymmetry": 0.65, "Vzz_axis": "at 44° to its shortest bond (to P)", "isotope": "133Cs", "quadrupole_coupling_size_MHz": 0.667, "highest_NQR_line_MHz": 0.137}, "Cs2": {"Vzz_1e21_V_per_m2": -12.3, "asymmetry": 0.96, "Vzz_axis": "towards a neighbouring P", "isotope": "133Cs", "quadrupole_coupling_size_MHz": 1.02, "highest_NQR_line_MHz": 0.197}, "P1": {"Vzz_1e21_V_per_m2": -11.5, "asymmetry": 0.66}, "P2": {"Vzz_1e21_V_per_m2": -10.7, "asymmetry": 0.63}}}, "ground_state": {"method": "r²SCAN+rVV10", "program": "dft", "energy_above_hull_meV_per_atom": 15, "magnetic_order": "none"}, "notes_on_the_results": {"notes": ["Where the asymmetry is near 1, Vzz's sign and axis say little.", "The remaining notes are on the crystal's structure and ground state.", "At its size, the gap in r²SCAN+rVV10 is typically 20 to 40% too narrow, by our tests, and can be under half the real one."]}, "run_times": {"this_property": ["r²SCAN+rVV10 single point with electric field gradients (16 atoms, 72 k-points): 18 s on 16 vCPUs (Intel Xeon)."]}}